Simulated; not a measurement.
{"formula": "LiTlHPO3", "space_group": "C2", "property": "point defect", "of": {"defect": "O vacancy", "site": ["O", "4c", 0.1362, 0.1904, 0.268]}, "method": {"name": "r²SCAN+rVV10 supercell at one k-point, searched from several starting structures in PBEsol, corrected for its size, and set against HSE06's band edges", "program": "VASP 6.6.1, with our DFT code for the band edges and the permittivity, and pydefect 0.10.1 for the correction", "known_error": "Seven anion vacancies' levels were 0.6 eV from measured ones on average; formation energies were 0.5 eV off for Schottky and Frenkel pairs, nearly all in halides, and a like calculation of neutral oxygen vacancies was 0.8 eV off."}, "notes": ["Charges from +4 to −4 were calculated, in a supercell of 84 atoms whose images lie 10.6 Å apart. There, at one mean-value k-point, away from Γ, VASP relaxed 18 defect structures with PBEsol, and then, with r²SCAN+rVV10, the best at each charge that the defect held. A relaxation stops, often at its first step in the second functional, once it is predicted to gain under 4 meV more in the first or 8 meV in the second, and that gain is counted. One that runs out of steps may have up to 50 meV left. The size correction (after Kumagai and Oba) uses a static permittivity of 9.6 to 13.7 by axis. Of three sites it is on the one that is lowest at a charge of +2, by 1.86 and 1.91 eV in PBEsol. Its other charges were started only there, and on another site its levels may differ.", "Only the nearest neighbours are listed, so longer bonds may be left out.", "The remaining notes are on the crystal's structure and ground state.", "The gap in r²SCAN+rVV10 is typically 20 to 30% too narrow, by our tests.", "With spin–orbit coupling a gap in r²SCAN+rVV10 is usually too narrow, so it needn't be nearer the real one than the gap without."], "caution": "Some of these results are doubtful; see the notes after them.", "values": {"stable_charges": null, "transition_levels": null, "formation_energy_with_fermi_level_at_valence_band_top_eV": null, "formation_energy_with_fermi_level_in_mid_gap_eV": null}, "structure": {"cell": {"a": 14.194, "b": 5.006, "c": 5.317, "beta": 90.73}, "sites": [["Li", "4c", 0.2483, 0, 0.1843], ["Tl", "4c", 0.0891, 0.0319, 0.7497], ["H", "4c", 0.0568, 0.6013, 0.2177], ["P", "4c", 0.1429, 0.4919, 0.3083], ["O", "4c", 0.1362, 0.1904, 0.268], ["O", "4c", 0.1494, 0.5633, 0.5871], ["O", "4c", 0.2202, 0.6218, 0.1512]], "relaxed_in": "r²SCAN+rVV10", "starting_structure": "a measured one from the Crystallography Open Database"}, "ground_state": {"method": "r²SCAN+rVV10", "program": "our DFT code", "energy_above_hull_meV_per_atom": 1, "magnetic_order": "none"}, "notes_on_the_results": {"notes": ["The band edges are HSE06's, by our DFT code, 5.1 eV apart. Aligned by the mean electrostatic potential, HSE06's valence-band top lies 0.41 eV below r²SCAN+rVV10's, and its conduction-band bottom 0.25 eV above r²SCAN+rVV10's, whose gap is 4.47 eV with the supercell's settings. These values leave out spin–orbit coupling, which narrows the ground state's gap by 0.39 eV. Unless it is said below, a deep level stays put while those edges move, so its depth changes by that edge's shift.", "The defect's levels aren't settled, since at a charge of +4, +3 and −4 the whole cell rearranged. Started from the same rearrangement, the perfect supercell gains nothing that matters in PBEsol, so the rearrangement is the defect's own, and reaches too far for this cell.", "The study goes on without counting those runs of the defect, so none of the numbers below is settled. That leaves no calculated state at a charge of +4, +3 and −4, though one there may be stable. It may lie far lower, so any formation energy below may be far too high, and any charge beyond those that were calculated is a guess. As the Fermi level rises through the gap, the defect's charge goes from +2 to 0, then −1, then −2, then −3. (+2/0) lies 2.23 eV above the valence-band top and 2.91 eV below the conduction-band bottom. It takes more than one electron at once (negative U), and there the charge +1 lies 0.33 eV higher. (0/−1) lies 4.42 eV above the valence-band top and 0.71 eV below the conduction-band bottom. (−1/−2) lies 4.66 eV above the valence-band top and 0.48 eV below the conduction-band bottom. (−2/−3) lies 4.95 eV above the valence-band top and 0.19 eV below the conduction-band bottom.", "At a charge of +2, one P atom nearby moves 1.3 Å away from the site, and then has 1 H at 1.40 Å and 3 O at 1.49 to 1.65 Å. At a charge of 0, its nearest P (at first 1.53 Å away) moves about 0.2 Å inwards. At a charge of −1, with one unpaired electron and 63% of the atoms' spin on two Tl, its nearest P (at first 1.53 Å away) moves about 0.15 Å inwards. At a charge of −2, its nearest P (at first 1.53 Å away) moves about 0.25 Å inwards. At a charge of −3, with one unpaired electron and 32% of the atoms' spin on one Tl and one P, one Tl atom nearby moves 1.3 Å towards the site, and then has 1 H at 2.16 Å.", "Formation energy, not settled: 1.52 eV with the Fermi level in mid-gap (−2.94 eV at the valence-band top and 0.14 eV at the conduction-band bottom), with a chemical potential, counted from the element at 0 K, of −3.35 eV for O, in equilibrium with solid PH₃ from our own calculations, solid Tl₃PO₄ from the Materials Project, solid TlH₂PO₄ from the Materials Project and solid TlP₂ (structure by analogy). By these energies the crystal can't form from H₂ and O₂ at 1000 K and 1 bar (−0.71 eV for H and −1.10 eV for O), so the growth that needs the least of those gases is taken, whether or not it is the best. Where the energy is below zero, the defect would form until it had moved the Fermi level.", "At a charge of +2 the defect can capture an electron from the conduction-band bottom, which frees 2.57 eV. Its luminescence isn't settled, since its levels aren't, so these numbers are only for information. The atoms then move, by 14.3 amu^½ Å in mass-weighted distance, and give 1.83 eV to phonons, so the emission peaks at 0.75 eV. Of that relaxation, 0.25 eV is the correction for the cell's size, mostly for the ions' polarisation beyond it. The motion and its forces are only those within the cell. By the forces that set off that motion, the phonons' mean energy is 22 meV, and so the Huang–Rhys factor is 83. That makes the band 0.47 eV wide at half its height in the cold, and 0.74 eV at 300 K. The two states' parabolas cross 0.08 eV up, which is the classical barrier to capture without light. Any error in HSE06's gap passes into these energies. This capture is at the level (+2/+1), 2.56 eV above the valence-band top and 2.57 eV below the conduction-band bottom. That isn't among the levels above, since the state at a charge of +1 misses being stable by 0.33 eV where it comes nearest. In that state, with one unpaired electron and 81% of the atoms' spin on one P and two O, its nearest P (at first 1.53 Å away) moves by under 0.05 Å on average.", "At a charge of +4, +3, 0 and −4 at least one starting structure didn't settle, or rearranged the whole cell, and is left out. That near the conduction-band bottom, and at so high a charge, (−2/−3) may not lie in the gap at all, given the error of the correction for the cell's size.", "These further numbers aren't settled. States at a charge of +4, +3 and −4 aren't counted, since the whole cell rearranged. If they are counted, then by r²SCAN+rVV10's own states, at +4, +3, +2, +1, 0, −1, −2, −3 and −4, (+4/+2) lies 0.38 eV above the valence-band top, (−2/−4) lies 0.27 eV below the conduction-band bottom and the uncounted state at a charge of +3 misses being stable by 0.22 eV."]}, "run_times": {"this_property": ["Our DFT code, r²SCAN single point, 2 runs (14 atoms): 11 s (60 k-points) and 19 s (192 k-points) on 4 vCPUs (AMD EPYC).", "Our DFT code, r²SCAN single point with band energies, 2 runs (14 atoms, 60 k-points): 8 s (bands at 68 k-points) and 11 s (bands at 110 k-points) on 16 vCPUs (AMD EPYC).", "Our DFT code, HSE06 single point with band energies (14 atoms, 36 k-points, bands at 7 k-points): 58 s on 16 vCPUs (Intel Xeon).", "Our DFT code, r²SCAN single point with band energies (14 atoms, 100 k-points, bands at 4 k-points): 15 s on 4 vCPUs (Intel Xeon).", "Our DFT code, r²SCAN DFPT Γ-point phonons, permittivity and Born charges with their ground state (14 atoms, 60 k-points, further k-points of its own for the field's response): 39 s on 16 vCPUs (Intel Xeon).", "pydefect, finite-size charge corrections, 26 runs: 2 to 3 s each on 4 vCPUs, summing to 62 s.", "Its runs, timed or not, include those on the perfect crystal, and any on an element, but not those behind its hull of competing phases."]}}